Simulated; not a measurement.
{"formula": "YBO3", "space_group": "Cmcm", "property": "orbital make-up of the electronic states", "method": {"name": "r²SCAN, with Löwdin's projections of the states", "program": "our DFT code", "known_error": "In our tests on 61 crystals, our DFT code and VASP agreed within 0.05 eV on a centre and 1 point on a share nine times in ten, but another choice of orbitals often changes a share by 10 to 60% of itself, and typically moves a centre by 0.1 eV, or by 0.3 for an early metal's d and 0.7 for a metal's p."}, "notes": ["Our DFT code projects the states on free atoms' orbitals, made orthogonal by Löwdin's method, and our own script averages over energy, so counts and shares are approximate.", "A shell's centre is the mean energy of the middle 80% of its filled states, over all its element's atoms, and its marks are the means around their 10% and 90% points. Its count includes its share of the bonds, so a formally empty shell has one too.", "What a shell has below the lowest energy that is counted, as in the 2s bands of N, O and F, is left out, so its count can be short.", "Energies are from the valence-band top, and states are counted down to −12 eV. A shell may have gaps between its marks, so its centre is a mean and needn't be a level. Weight in a distant band can pull a mark far out, and the centre too.", "The shares of the highest filled and the lowest empty state are means over any states that are degenerate with them. Those within 0.3 eV can differ, since a flatter band nearby can outweigh that state.", "The rest of the states lies in shells that aren't named, such as most elements' outer s, or in no orbital, as between the atoms. At the lowest empty state it is so large that the named shells are a poor description. Most metals' empty p shells aren't projected on, so their neighbours' counts and shares take in part of that weight.", "The d shell of Y is wide enough to take in part of the neighbours' states, so its weight in the filled states can be too high.", "The remaining notes are on the crystal's structure and ground state.", "A crystal with this formula and space group has been made, but this one began from another, predicted structure, and needn't have the same arrangement of atoms.", "The gap in r²SCAN is typically 20 to 30% too narrow, by our tests."], "caution": "The crystal's structure or ground state is in some doubt; see the notes after the results.", "structure": {"cell": {"a": 3.564, "b": 8.359, "c": 8.218}, "sites": [["Y", "4a", 0, 0, 0], ["B", "4c", 0, 0.2808, 0.25], ["O", "4c", 0, 0.1178, 0.25], ["O", "8f", 0, 0.3621, 0.1034]], "relaxed_in": "r²SCAN", "starting_structure": "a calculated one from the Materials Project"}, "values": {"filled_shells": {"Y 4d": {"electrons_per_atom": 1.1, "centre_eV": -3.11, "lower_mark_eV": -5.5, "upper_mark_eV": -1.0}, "B 2p": {"electrons_per_atom": 1.0, "centre_eV": -4.26, "lower_mark_eV": -5.0, "upper_mark_eV": -3.1}, "O 2p": {"electrons_per_atom": 4.9, "centre_eV": -2.57, "lower_mark_eV": -5.3, "upper_mark_eV": -0.6}}, "shares_within_0.3_eV_of_the_valence_band_top_percent": {"O 2p": 96, "Y 4d": 3, "the rest": 2}, "shares_within_0.3_eV_of_the_conduction_band_bottom_percent": {"Y 4d": 75, "O 2p": 5, "the rest": 19}, "shares_of_the_highest_filled_state_percent": {"O 2p": 97, "Y 4d": 2, "the rest": 1}, "shares_of_the_lowest_empty_state_percent": {"Y 4d": 48, "O 2p": 3, "the rest": 49}}, "ground_state": {"method": "r²SCAN", "program": "our DFT code", "energy_above_hull_meV_per_atom": 64, "magnetic_order": "none"}, "notes_on_the_results": {"notes": ["The remaining notes are on the crystal's structure and ground state.", "The crystal lies 64 meV per atom above another structure of this formula, one from the Materials Project in space group Cmcm too but with its atoms arranged differently."]}, "run_times": {"this_property": ["Our DFT code, r²SCAN single point with density of states (10 atoms, 192 k-points, 2,023-point k-mesh for the density of states): 12 s on 16 vCPUs (Intel Xeon)."]}}